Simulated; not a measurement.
{"formula": "Zr2Cu2Al", "space_group": "Cmmm", "property": "Bader charges", "method": {"name": "r²SCAN, with Bader's analysis of the density", "program": "our DFT code", "known_error": "In our tests on over 100 crystals, our DFT code's and VASP's mean charges of an element differed by 0.01 e in the median, and by about 0.3 e at most, in perchlorates, where our DFT code's match a calculation with all the electrons."}, "notes": ["A Bader charge is not an oxidation state: in a salt it's usually smaller, and in an alloy it also counts how the atoms share the space.", "Our own script averages the atoms' charges, and gives any maximum of the density on a bond between two like atoms of a non-metal or metalloid to those atoms.", "Electrons between the atoms, as in an electride, count as an atom's unless the density has a maximum there."], "structure": {"cell": {"a": 4.169, "b": 13.023, "c": 3.106}, "sites": [["Zr", "4i", 0, 0.123, 0], ["Cu", "4j", 0, 0.3028, 0.5], ["Al", "2c", 0.5, 0, 0.5]], "relaxed_in": "r²SCAN", "starting_structure": "a calculated one from the Materials Project"}, "values": {"mean_charges_e": {"Zr": 1.23, "Cu": -1.14, "Al": -0.18}, "mean_basin_volumes_Å3": {"Zr": 15.8, "Cu": 17.4, "Al": 18.0}}, "ground_state": {"method": "r²SCAN", "program": "our DFT code", "energy_above_hull_meV_per_atom": 33, "magnetic_order": "none"}, "run_times": {"this_property": ["Our DFT code, r²SCAN single point with Bader charges (5 atoms, 1,080 k-points): 20 s on 4 vCPUs (AMD EPYC)."]}}